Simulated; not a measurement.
{"formula": "Cs2Lu7CCl18", "space_group": "R-3", "property": "electric field gradients and quadrupole couplings", "method": {"name": "r²SCAN+rVV10", "program": "dft", "known_error": "In our tests on 74 crystals, none a known magnet or with a U, 83 quadrupole couplings lay typically 10% from the measured ones, but small ones can be far off, and in four salts with nearly degenerate d orbitals Fe's Mössbauer splittings were mostly 1.6 to 3 times too large."}, "notes": ["The gradients are for atoms at rest. Vzz is the tensor's principal value of largest size. A coupling is the size of eQVzz/h, for the isotope's tabulated quadrupole moment Q (Stone, IAEA, INDC(NDS)-0833, 2021). A site's number counts its element's sites in the structure's order.", "Spin–orbit coupling is left out, which can move the gradients at and beside Lu. In our tests it moved some heavy elements' by next to nothing, and Bi's in Bi₂Se₃ by over half.", "The gradients are those of the magnetic state, whose order, uneven filling of the orbitals or slight distortion can give a site a gradient or an asymmetry that the structure's symmetry forbids. Where it makes a site's atoms differ, the largest is given. An NQR line leaves out the hyperfine field of that order, which would split it.", "The remaining notes are on the crystal's structure and ground state.", "Without a U, r²SCAN+rVV10 can turn an insulating oxide or halide with moments into a metal.", "r²SCAN+rVV10 can give a metal moments that are too large, or that the real one lacks, and can choose the wrong order."], "caution": "The crystal's structure or ground state is in some doubt; see the notes after the results.", "structure": {"cell": {"a": 9.684, "c": 26.853}, "sites": [["Cs", "6c", 0, 0, 0.2779], ["Lu", "3a", 0, 0, 0], ["Lu", "18f", 0.055, 0.232, 0.5521], ["C", "3b", 0, 0, 0.5], ["Cl", "18f", 0.0431, 0.2374, 0.9446], ["Cl", "18f", 0.0422, 0.2376, 0.1687], ["Cl", "18f", 0.0548, 0.2378, 0.3883]], "relaxed_in": "r²SCAN+rVV10", "starting_structure": "a calculated one from the Materials Project"}, "values": {"sites": {"Cs": {"Vzz_1e21_V_per_m2": -0.64, "asymmetry": 0.0, "isotope": "133Cs", "quadrupole_coupling_size_MHz": 0.053, "highest_NQR_line_MHz": 0.011}, "Lu1": {"Vzz_1e21_V_per_m2": -0.73, "asymmetry": 0.0, "isotope": "175Lu", "quadrupole_coupling_size_MHz": 61.9, "highest_NQR_line_MHz": 13.3}, "Lu2": {"Vzz_1e21_V_per_m2": -7.68, "asymmetry": 0.09, "isotope": "175Lu", "quadrupole_coupling_size_MHz": 648, "highest_NQR_line_MHz": 139}, "C": {"Vzz_1e21_V_per_m2": -0.05, "asymmetry": 0.0}, "Cl1": {"Vzz_1e21_V_per_m2": 6.76, "asymmetry": 0.54, "Vzz_axis": "at 20° to its shortest bond (to Lu)", "isotope": "35Cl", "quadrupole_coupling_size_MHz": 13.3, "highest_NQR_line_MHz": 6.99}, "Cl2": {"Vzz_1e21_V_per_m2": -4.49, "asymmetry": 0.31, "Vzz_axis": "at 83° to its shortest bond (to Lu)", "isotope": "35Cl", "quadrupole_coupling_size_MHz": 8.88, "highest_NQR_line_MHz": 4.51}, "Cl3": {"Vzz_1e21_V_per_m2": -3.66, "asymmetry": 0.31, "Vzz_axis": "at 86° to its shortest bond (to Lu)", "isotope": "35Cl", "quadrupole_coupling_size_MHz": 7.23, "highest_NQR_line_MHz": 3.67}}}, "ground_state": {"method": "r²SCAN+rVV10", "program": "dft", "energy_above_hull_meV_per_atom": 0, "magnetic_order": "ferromagnetic", "kind_of_order_is_decided_in_this_method": false}, "notes_on_the_results": {"notes": ["By Löwdin's projections, Cl1's p orbital along the axis of Vzz holds 1.75 electrons, and the two across it 1.85 each on average; Cl2's p orbital along the axis of Vzz holds 1.84 electrons, and the two across it 1.77 each on average; Cl3's p orbital along the axis of Vzz holds 1.83 electrons, and the two across it 1.78 each on average. These counts move charge from anions to cations, so they compare only between sites with like neighbours, and to about 0.03 electron. In our tests an imbalance of under 0.2 electron followed the gradient poorly.", "At Cs, Lu1, Lu2 and C, a coarser mesh of k-points may change the gradient by up to a quarter, or by 0.04 × 10²¹ V/m² where it is small.", "The remaining notes are on the crystal's structure and ground state.", "The magnetic order is undecided, since a rougher run with opposed spins, which are slight within the atomic spheres, ended near or below parallel spins and wasn't followed up.", "The ground state's Fermi level lies less than 0.1 eV above a gap of about 3.1 eV, with 1 electron between them for every 28 atoms. A functional without exact exchange, or a high symmetry, can spread out a carrier that the real crystal traps."]}, "run_times": {"this_property": ["r²SCAN+rVV10 single point with electric field gradients, 2 runs (28 atoms, spin-polarised): 1.9 min (98 k-points) and 2.7 min (162 k-points) on 16 vCPUs (AMD EPYC).", "r²SCAN+rVV10 single point (28 atoms, 5×5×5 k-mesh, spin-polarised): 2.5 min on 16 vCPUs (AMD EPYC).", "Together these used 1.9 vCPU-hours."]}}